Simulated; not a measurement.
{"formula": "CrAu3", "space_group": "P6_3/mmc", "property": "magnetocrystalline anisotropy and orbital moments", "method": {"name": "r²SCAN with spin–orbit coupling, in the projected form, by second variation, summed by tetrahedra", "program": "dft", "known_error": "On 20 ferromagnetic metals in our tests, given their measured structures and orders, it had the measured easy direction for 16 and the anisotropy constant within a factor of two for 10, but another order can reverse its sign. r²SCAN has no unique form for spins that can tilt. On 60 random magnets with small cells, in the DFT code but with smearing, older PAW data and coarser k-meshes, the spin–orbit part in its multicollinear form, which we trust less, differed from the projected form's by a median of 21%, and had the other sign for 6. In the projected form, second variation came within 10% of self-consistent runs for 56 of the 58 of those that had both."}, "notes": ["In the calculated order, spins are opposed in half of the Cr–Cr pairs at 4.09 Å and in all at 4.75 Å. The real crystal's pattern can be another.", "With so heavy an element, second variation can be a third off a self-consistent result.", "The anisotropy is for 0 K, and includes the dipolar energy. We haven't tested the orbital moments against measurements.", "The remaining notes are on the crystal's structure and ground state.", "r²SCAN puts the magnetic metals Cr, Fe and Co too low in energy beside many of their compounds, so one that has been made can seem unstable, most of all where that element is among its competing phases.", "r²SCAN can give a metal moments that are too large, or that the real one lacks, and can choose the wrong order."], "caution": "The crystal's structure or ground state is in some doubt; see the notes after the results.", "values": {"anisotropy_constant_MJ_per_m3": -0.63, "anisotropy_energy_meV_per_magnetic_atom": -0.27, "easy_plane_at_right_angles_to": "c", "direction_is_clear_of_the_k_point_error": true, "orbital_moments_μB": {"spins along c": {"Cr": -0.019, "Au": 0.012}, "spins along a": {"Cr": -0.027, "Au": 0.01}}}, "structure": {"cell": {"a": 5.758, "c": 4.755}, "sites": [["Cr", "2c", "1/3", "2/3", 0.25], ["Au", "6h", 0.8314, 0.6628, 0.25]], "relaxed_in": "r²SCAN", "starting_structure": "a calculated one from the Alexandria database"}, "ground_state": {"method": "r²SCAN", "program": "dft", "energy_above_hull_meV_per_atom": 15, "magnetic_order": "antiferromagnetic"}, "notes_on_the_results": {"notes": ["Spin–orbit coupling is added to the collinear state by second variation. In r²SCAN the spin moments within atomic spheres are Cr ±3.86, Au ±0.05 μB.", "The spins lie in the plane at right angles to c. Along c they cost 0.268 meV per magnetic atom more, so K = −0.63 MJ/m³, to within about 0.03 from the k-points and how they are summed.", "In meV per magnetic atom, the energy along a less that along c is made of −0.205 from spin–orbit coupling in second variation with smearing, −0.011 from removing the smearing and −0.053 from the dipolar fields between the atoms (without a sample's shape). Half the change in each element's spin–orbit energy is Cr −0.010, Au −0.115. That splits what two elements cause together equally between them, and would add up to the first part if second order were exact. Here the shares add up to −0.125, which is far from it, so they are at best a rough guide to which element causes the anisotropy.", "Orbital moments are means over a site's atoms, projected on orthogonalised (Löwdin) atomic orbitals, in second variation, and positive where parallel to the atom's spin.", "The dipolar part is summed over the spin density of the run without spin–orbit coupling. It leaves out each atom's field on itself, taking an atom to be all the points that lie nearest to it.", "In its projected form, r²SCAN sees the spin density only along the direction that is being tested, so a tilt of the spins away from that direction has no exchange field.", "The finest k-mesh has 5,292 points. The directions' energies are summed on it by tetrahedra, which have no smearing but converge more slowly with the k-mesh. The density, the spin and orbital moments and the elements' shares have a Gaussian smearing of 0.1 eV. The PAW data and the cutoff, of 528 eV, are the defaults of the DFT code.", "The remaining notes are on the crystal's structure and ground state.", "Another structure of this formula, one from Alexandria in space group I4/mmm, lies 10 meV per atom below the crystal."]}, "run_times": {"this_property": ["r²SCAN single point (16 atoms, 196 k-points, spin-polarised): 26 s on 8 vCPUs (Intel Xeon).", "NumPy and SciPy, dipolar sum over the spin density: 8 s on 8 vCPUs (Intel Xeon).", "r²SCAN single point with force-theorem magnetic anisotropy, continued from the converged state, 2 runs (16 atoms, 196 k-points, spin-polarised): 5.4 min (1,568-point k-mesh for the non-self-consistent bands) and 14 min (5,292-point k-mesh for the non-self-consistent bands) on 8 vCPUs (Intel Xeon).", "Together these used 2.6 vCPU-hours."]}}